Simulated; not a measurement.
{"formula": "Li8As2Po", "space_group": "Immm", "property": "refractive index and optical absorption", "method": {"name": "r²SCAN by independent particles, moved to HSE06's gap, without excitons, local fields, phonons or spin–orbit coupling", "program": "dft", "known_error": "In our tests on 54 crystals with direct gaps over 1.2 eV, it missed the refractive index measured below the gap by 3% on average, while Abbe numbers were about a quarter too high, and absorption near the edge was often only half the measured."}, "notes": ["If p, d or f levels of Po form a band edge, spin–orbit coupling mixes them, which can brighten a weak or forbidden transition, though not one that parity forbids, and can shrink the spread between polarisations.", "The onsets share the error of HSE06's gap. We have no test against measurement on compounds of Po or At, and in our tests on 56 of Tl, Pb or Bi, HSE06 without spin–orbit coupling missed the measured gap by 0.5 eV on average, and was usually too wide.", "Coordinates of k are in the reciprocal axes of the conventional cell.", "The remaining notes are on the crystal's structure and ground state.", "Nearly all the compounds of Po from which the hull is built are copies of like elements' compounds, so a missing competing phase is likelier than usual.", "Without spin–orbit coupling, the gap in r²SCAN of a compound of Pb, Bi or Po can be far wider than the real one, as it is in PbTe and Bi₂Te₃.", "With spin–orbit coupling a gap in r²SCAN is usually too narrow, so it needn't be nearer the real one than the gap without."], "caution": "Some of these results are doubtful; see the notes after them.", "values": {"refractive_index_at_long_wavelengths": 2.67, "electronic_permittivity": 7.14, "refractive_index_at_589_nm": 2.97, "refractive_index_at_589_nm_by_polarisation": {"along a": 2.9, "along b": 3.07, "along c": 2.95}, "birefringence_at_long_wavelengths": 0.1, "birefringence_at_589_nm": 0.178, "abbe_number": null, "onset_of_direct_absorption_at_1_per_μm_eV": 2.53, "onset_above_band_gap_eV": 0.87, "onset_of_direct_absorption_at_10_per_μm_eV": 3.19, "direct_absorption_at_589_nm_per_μm": 0.006, "efficiency_of_an_ideal_solar_cell_0.5_μm_thick_by_direct_absorption_percent": 7.6}, "structure": {"cell": {"a": 4.358, "b": 6.475, "c": 13.299}, "sites": [["Li", "4g", 0, 0.3038, 0], ["Li", "4i", 0, 0, 0.172], ["Li", "8l", 0, 0.2217, 0.3323], ["As", "4j", 0.5, 0, 0.3214], ["Po", "2b", 0, 0.5, 0.5]], "relaxed_in": "r²SCAN", "starting_structure": "a guess, made by putting other elements into another crystal's structure, with its cell estimated from like compounds, by learned potentials and a fit to DFT's volumes"}, "ground_state": {"method": "r²SCAN", "program": "dft", "energy_above_hull_meV_per_atom": 36, "magnetic_order": "none"}, "notes_on_the_results": {"notes": ["Every transition is moved up by 0.16 eV, which makes the least direct gap 1.99 eV, as in HSE06. The band gap in HSE06 is 1.66 eV, and without phonons nothing is absorbed between the two.", "The transition across r²SCAN's least direct gap, at the zone-boundary point k = (0, 0, 1), is forbidden or nearly so: its Kane energy 2|p|²/m is under 0.01 eV. The first transition at that point whose mean Kane energy is 1 eV or more lies 1.77 eV higher.", "Direct absorption that is under 1 per μm, but can still matter in a thick piece, begins at the least direct gap of 1.99 eV.", "Some polarisation reaches 1 per μm at 2.44 eV, and at 2.62 eV all of them do, a spread of 0.18 eV. By axis, it is first reached at 2.58 eV along a, 2.44 eV along b and 2.62 eV along c.", "Up to 9 eV, the mean ε₂, smoothed by 0.1 eV, has a peak of 19 at 4.3 eV.", "Light of 589 nm lies above the direct gap, so the index there is the real part of a complex one, which we haven't tested and which can change fast with the wavelength. The mean index rises by 0.3285 from 656 to 486 nm, for an Abbe number of 6.0, which doesn't count, since the crystal absorbs at or near those wavelengths.", "Sunlight (AM1.5G) offers 23.7 mA/cm² above the band gap of 1.66 eV, of which a film 500 nm thick on a mirror, with no reflection at its front, absorbs 6.3 by direct transitions. With only the radiative loss of a perfect absorber with that gap, a film's efficiency would be 7.6%. With so indirect a gap a real film also absorbs with a phonon's help, as silicon does, and could be far more efficient.", "Spin–orbit coupling, which is left out, narrows the band gap by 0.20 eV, but hardly changes the least direct one."]}, "run_times": {"this_property": ["HSE06 single point with band energies (11 atoms, 48 k-points, bands at 1 k-point): 17 s on 16 vCPUs (Intel Xeon).", "r²SCAN single point with independent-particle optics, 2 runs (11 atoms, 120 k-points): 21 s (1 k-point for the optics, 18 empty bands) and 4.9 min (39 empty bands, k·p interpolation between the k-points) on 4 vCPUs (Intel Xeon).", "Together these used 26 vCPU-minutes."]}}